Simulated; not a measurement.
{"formula": "MgS", "space_group": "P6_3mc", "property": "Bader charges", "method": {"name": "r²SCAN, with Bader's analysis of the density", "program": "our DFT code", "known_error": "In our tests on over 100 crystals, our DFT code's and VASP's mean charges of an element differed by 0.01 e in the median, and by about 0.3 e at most, in perchlorates, where our DFT code's match a calculation with all the electrons."}, "notes": ["A Bader charge is not an oxidation state: in a salt it's usually smaller, and in an alloy it also counts how the atoms share the space.", "Our own script averages the atoms' charges, and gives any maximum of the density on a bond between two like atoms of a non-metal or metalloid to those atoms.", "The remaining notes are on the crystal's structure and ground state.", "The gap in r²SCAN is typically 20 to 30% too narrow, by our tests."], "values": {"mean_charges_e": {"Mg": 1.68, "S": -1.68}, "mean_basin_volumes_Å3": {"Mg": 6.3, "S": 39.0}}, "structure": {"cell": {"a": 4.015, "c": 13.002}, "sites": [["Mg", "2a", 0, 0, 0], ["Mg", "2b", "1/3", "2/3", 0.2491], ["S", "2a", 0, 0, 0.311], ["S", "2b", "1/3", "2/3", 0.0607]], "relaxed_in": "r²SCAN", "starting_structure": "a calculated one from the Alexandria database"}, "ground_state": {"method": "r²SCAN", "program": "our DFT code", "energy_above_hull_meV_per_atom": 27, "magnetic_order": "none"}, "notes_on_the_results": {"notes": ["The remaining notes are on the crystal's structure and ground state.", "The crystal lies 27 meV per atom above another structure of this formula, a measured one (COD 9008672) in space group Fm-3m."]}, "run_times": {"this_property": ["Our DFT code, r²SCAN single point with Bader charges (8 atoms, 243 k-points): 8 s on 4 vCPUs (AMD EPYC)."]}}